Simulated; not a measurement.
{"formula": "GaI", "space_group": "I4/mmm", "property": "refractive index and optical absorption", "method": {"name": "r²SCAN+rVV10 by independent particles, moved to HSE06's gap, without excitons, local fields, phonons or spin–orbit coupling", "program": "dft", "known_error": "In our tests on 54 crystals with direct gaps over 1.2 eV, it missed the refractive index measured below the gap by 3% on average, while Abbe numbers were about a quarter too high, and absorption near the edge was often only half the measured."}, "notes": ["If p, d or f levels of I form a band edge, spin–orbit coupling mixes them, which can brighten a weak or forbidden transition, though not one that parity forbids, and can shrink the spread between polarisations.", "The onsets share the error of HSE06's gap. In our tests on 31 oxides and halides of Zn, Cd, Ga, In, Ge, Sn or Sb, HSE06's gap was nearly always narrower than the measured one, by 0.55 eV on average.", "Coordinates of k are in the reciprocal axes of the conventional cell."], "caution": "Some of these results are doubtful; see the notes after them.", "values": {"refractive_index_at_long_wavelengths": 2.82, "electronic_permittivity": 7.93, "refractive_index_at_589_nm": 3.34, "refractive_index_at_589_nm_by_polarisation": {"across c": 3.21, "along c": 3.57}, "birefringence_at_long_wavelengths": 0.055, "birefringence_at_589_nm": 0.36, "abbe_number": null, "onset_of_direct_absorption_at_1_per_μm_eV": 2.17, "onset_above_band_gap_eV": 0.73, "onset_of_direct_absorption_at_10_per_μm_eV": 2.79, "direct_absorption_at_589_nm_per_μm": 0.11, "efficiency_of_an_ideal_solar_cell_0.5_μm_thick_by_direct_absorption_percent": 11.7}, "structure": {"cell": {"a": 4.56, "c": 13.238}, "sites": [["Ga", "4e", 0, 0, 0.1232], ["I", "4e", 0, 0, 0.3498]], "relaxed_in": "r²SCAN+rVV10", "starting_structure": "a calculated one, made by putting other elements into a structure from the Materials Project or the Crystallography Open Database and relaxing it with the learned potential PET-OMat"}, "ground_state": {"method": "r²SCAN+rVV10", "program": "dft", "energy_above_hull_meV_per_atom": 125, "magnetic_order": "none"}, "notes_on_the_results": {"notes": ["Every transition is moved up by 0.33 eV, which makes the least direct gap 2.05 eV, as in HSE06. The band gap in HSE06 is 1.45 eV, and without phonons nothing is absorbed between the two.", "The transition across r²SCAN+rVV10's least direct gap, at a point near k = (0.46, 0, 0), is forbidden or nearly so: its Kane energy 2|p|²/m is under 0.01 eV. The first transition at that point whose mean Kane energy is 1 eV or more lies 0.98 eV higher.", "Some polarisation reaches 1 per μm at 2.15 eV, and at 2.25 eV all of them do, a spread of 0.10 eV. By axis, it is first reached at 2.25 eV across c and 2.15 eV along c.", "Up to 9 eV, the mean ε₂, smoothed by 0.1 eV, has peaks of 21 at 4.1 eV and 4.1 at 7.5 eV.", "Light of 589 nm lies above the direct gap, so the index there is the real part of a complex one, which we haven't tested and which can change fast with the wavelength. The mean index rises by 0.3183 from 656 to 486 nm, for an Abbe number of 7.4, which doesn't count, since the crystal absorbs at or near those wavelengths.", "Sunlight (AM1.5G) offers 31.0 mA/cm² above the band gap of 1.45 eV, of which a film 500 nm thick on a mirror, with no reflection at its front, absorbs 11.3 by direct transitions. With only the radiative loss of a perfect absorber with that gap, a film's efficiency would be 11.7%. With so indirect a gap a real film also absorbs with a phonon's help, as silicon does, and could be far more efficient.", "The remaining notes are on the crystal's structure and ground state.", "The crystal's strongest bonds, judged by their lengths, formed layers before its relaxation, and now form a three-dimensional network.", "Another structure of this formula, one built by analogy with a form of InI, in space group Cmcm, lies 48 meV per atom below the crystal.", "At its size, the gap in r²SCAN+rVV10 is typically 20 to 40% too narrow, by our tests, and can be under half the real one."]}, "run_times": {"this_property": ["HSE06 single point with band energies (4 atoms, 147 k-points, bands at 5 k-points): 22 s on 16 vCPUs (Intel Xeon).", "r²SCAN+rVV10 single point with independent-particle optics (4 atoms, 147 k-points, 55 bands, k·p interpolation between the k-points): 40 s on 4 vCPUs (Intel Xeon).", "r²SCAN+rVV10 single point with independent-particle optics (4 atoms, 147 k-points, 1 k-point for the optics, 9 empty bands): 11 s on 4 vCPUs (Intel Xeon).", "Together these used 9.3 vCPU-minutes."]}}